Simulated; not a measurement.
{"formula": "Sc6RuSn2", "space_group": "P-62m", "property": "plasma frequency and Fermi velocity", "method": {"name": "r²SCAN", "program": "The DFT code and BoltzTraP2 26.3.1", "known_error": "In our tests on 28 metals, its plasma frequencies missed the measured ones by 13% in the median and were mostly too high, most of all in the magnets Fe and FeSn, at 1.7 and 2.6 times the measured."}, "notes": ["BoltzTraP2 interpolated the bands from 108 irreducible k-points. The sums over the Fermi surface are at 300 K, without spin–orbit coupling. The plasma frequency is Drude's, unscreened. All electrons are taken to have one mean free path λ, which isn't calculated. Correlations that make electrons heavier are left out.", "These are the figures of the magnetic order that is given, and can change much with that order."], "caution": "The crystal's structure or ground state is in some doubt; see the notes after the results.", "structure": {"cell": {"a": 7.662, "c": 3.987}, "sites": [["Sc", "3f", 0.3982, 0, 0], ["Sc", "3g", 0.7622, 0, 0.5], ["Ru", "1a", 0, 0, 0], ["Sn", "2d", "1/3", "2/3", 0.5]], "relaxed_in": "r²SCAN", "starting_structure": "a calculated one from the Alexandria database"}, "values": {"plasma_frequency_eV": 1.74, "rms_fermi_velocity_1e5_m_per_s": 2.5, "resistivity_times_mean_free_path_1e-16_ohm_m2": 44.8, "lowest_plasma_frequency_eV": 1.26, "highest_plasma_frequency_eV": 2.42, "resistivity_times_mean_free_path_along_best_axis_1e-16_ohm_m2": 24.1, "resistivity_times_mean_free_path_along_worst_axis_1e-16_ohm_m2": 78.7, "spin_polarisation_of_current_percent": -7}, "ground_state": {"method": "r²SCAN", "program": "dft", "energy_above_hull_meV_per_atom": 32, "magnetic_order": "ferromagnetic"}, "notes_on_the_results": {"notes": ["The plasma frequency is 1.26 eV in the ab plane and 2.42 along c, with a root mean square of 1.74.", "The resistivity times λ is 78.7 × 10⁻¹⁶ Ω m² in the ab plane and 24.1 along c, with a harmonic mean of 44.8.", "The mean plasma frequency is 1.19 eV for the majority spin and 1.27 eV for the minority spin, which add in squares. In these sums the two spins have 0.27 and 0.15 states per eV and atom, with root-mean-square velocities of 2.12 and 3.08 × 10⁵ m/s. With one relaxation time, the current's spin polarisation is 7%, in favour of the minority spin.", "The remaining notes are on the crystal's structure and ground state.", "DFT often gives a metal weak moments that the real one lacks, so this one's may not be real."]}, "run_times": {"this_property": ["r²SCAN single point with band energies, 3 runs (9 atoms, 637 k-points, spin-polarised): from 46 s (bands at 108 k-points) to 1.8 min (bands at 49 k-points) on 16 vCPUs, summing to 3.4 min.", "BoltzTraP2, band interpolation and Boltzmann transport, 2 runs (9 atoms, 14 bands): 6 s (49 irreducible k-points) and 6 s (108 irreducible k-points) on 4 vCPUs (Intel Xeon).", "Together these used 55 vCPU-minutes."]}}